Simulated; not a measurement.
{"material": "amorphous Si₉₄Y₆ oxynitride with 35% N", "nominal_atomic_percent": {"N": 21.92, "O": 40.72, "Si": 35.12, "Y": 2.24}, "how_its_cells_were_made": "The learned potential PET-MAD-S 1.6 cooled 6 melts of about 101 atoms (starting temperature 4000 to 4500 K) at 87 to 99 K/ps, with its pressure corrected to DFT's, to 45% of their starting temperature, and then to 300 K in a few ps. VASP, in r²SCAN+rVV10 without spin, then relaxed each glass's atoms and volume at 0 K. Springs kept the hot anions from pairing. So fast a quench leaves more disorder than a real glass has, and the composition may really crystallise or unmix.", "cell": "Number 5 of 6. One cell's values scatter about the glass's.", "atoms_in_the_cell": {"N": 22, "O": 40, "Si": 35, "Y": 2}, "structure": {"method": "A learned potential's quench, last relaxed in r²SCAN+rVV10 by our DFT code.", "cubic_cell_side_angstrom": 10.583, "positions_angstrom": {"N": [[7.56, 1.13, 5.8], [2.38, 1.27, 8.14], [6.59, 10.5, 0.74], [1.29, 4.87, 5.83], [7.08, 2.29, 0.05], [6.5, 7.83, 2.16], [1.87, 0.07, 5.53], [2.8, 1.13, 2.97], [6.14, 5.53, 6.31], [4.09, 9.54, 8.24], [8.32, 6.4, 7.41], [9.34, 0.88, 1.54], [0.03, 2.37, 6.17], [0.73, 2.99, 2.57], [8.75, 4.1, 5.85], [1.87, 8.96, 3.03], [9.2, 9.27, 5.7], [3.72, 4.6, 7.37], [6.7, 8.97, 6.69], [3.9, 5.08, 4.75], [7.99, 6.76, 4.55], [9.64, 7.83, 2.99]], "O": [[0.35, 0.38, 3.3], [5.55, 5.14, 2.54], [10.04, 6.53, 9.57], [4.67, 1.23, 9.6], [7.1, 9.46, 4.14], [10.32, 4.61, 7.92], [1.31, 7.6, 0.29], [2.72, 2.61, 5.77], [1.39, 10.42, 10.31], [2.4, 7.3, 5.0], [5.27, 1.19, 4.28], [4.92, 1.8, 1.66], [5.94, 6.09, 0.11], [0.24, 5.13, 1.01], [6.05, 3.75, 8.55], [7.97, 5.76, 1.77], [5.69, 3.15, 5.98], [4.37, 7.39, 6.69], [1.89, 5.22, 9.63], [8.23, 4.67, 9.58], [6.16, 7.74, 8.66], [3.56, 6.68, 2.57], [5.01, 0.95, 6.94], [4.82, 8.51, 0.27], [0.15, 2.05, 9.43], [1.96, 6.7, 7.55], [2.28, 2.22, 0.4], [8.81, 8.78, 8.35], [4.76, 9.87, 2.56], [9.68, 4.95, 3.37], [8.38, 2.45, 8.28], [8.71, 0.31, 9.72], [0.73, 8.8, 7.56], [9.91, 0.4, 7.53], [10.47, 7.04, 5.63], [9.03, 2.19, 3.89], [3.83, 6.74, 9.23], [1.34, 5.96, 3.13], [3.18, 3.9, 2.32], [5.36, 7.38, 4.44]], "Si": [[5.74, 9.21, 1.46], [1.83, 10.49, 3.89], [6.73, 7.92, 3.85], [2.3, 2.5, 2.03], [7.81, 5.55, 5.97], [2.87, 4.19, 5.84], [4.46, 0.86, 2.92], [8.93, 2.34, 5.49], [2.88, 5.66, 8.43], [4.03, 0.65, 8.19], [5.14, 8.64, 7.36], [5.86, 1.59, 5.73], [9.46, 1.33, 8.74], [1.38, 6.58, 6.0], [4.84, 6.33, 5.54], [2.25, 7.35, 3.34], [10.09, 1.7, 2.77], [1.65, 1.46, 6.38], [1.6, 1.37, 9.74], [6.42, 6.17, 1.65], [3.98, 5.14, 3.01], [9.51, 7.93, 4.69], [7.42, 3.29, 9.31], [7.61, 7.92, 7.75], [9.91, 9.4, 7.28], [5.67, 1.35, 0.29], [10.47, 4.05, 6.41], [8.05, 0.85, 0.53], [5.18, 7.26, 9.92], [0.77, 6.13, 10.46], [0.47, 4.7, 2.55], [9.2, 5.54, 8.62], [7.64, 10.0, 5.6], [5.42, 4.22, 7.15], [8.89, 6.3, 2.99]], "Y": [[2.14, 8.75, 9.07], [0.22, 9.41, 1.56]]}}, "density": {"method": "The volume that VASP's r²SCAN+rVV10 gave after the learned potential's quench.", "known_error": "It was 4% from the measured density (root mean square) in 45 oxide glasses and dense films.", "g_per_cm3": 2.95}, "thermal_conductivity": {"method": "Calculated by the harmonic theory of Allen and Feldman, in r²SCAN+rVV10 without spin, by our plane-wave PAW DFT code. That relaxed the cell's atoms again at its volume, to 0.003 eV/Å, and found its force constants by perturbation theory, at 500 eV and Γ. They were interpolated to 4×4×4 wavevectors, with the long-ranged forces of the Born charges. A mode's diffusivity sums its couplings to the others by the heat flux, and we gave that sum's delta function a Gaussian's standard deviation of 1.6 meV, which is four spacings of the lower half of the modes. The modes have Bose–Einstein statistics, and the structure is frozen at every temperature. Anharmonicity, the long free paths of sound waves, any electrons' heat and a film's interfaces are left out.", "known_error": "It usually reads low, and it failed its check on films. For about 55 bulk oxide glasses at room temperature, it gave a median 0.8 of the measured value, and 0.65 to 1.1 for eight in ten. About a quarter of those were measured as diffusivities, which we multiplied by our own heat capacities. For 19 oxide and nitride films the median was 0.8 too, but that range was 0.5 to 1.6, and it predicted the changes between one laboratory's films no better than assuming none. In–Zn and In–Ga–Zn oxides read 0.45 to 0.75, and no oxide of Hf or Zr could be checked. Other temperatures are nearly unchecked, and the cold values can be much lower still, as Si₃N₄'s was at 100 K.", "cautions": ["Some of these results are doubtful; see the notes after them."], "at_300_k_w_per_m_k": 1.12, "along_x_y_and_z_at_300_k_w_per_m_k": [1.15, 1.03, 1.19], "by_temperature_w_per_m_k": {"100 K": 0.463, "150 K": 0.706, "200 K": 0.887, "250 K": 1.02, "300 K": 1.12, "400 K": 1.26, "500 K": 1.35, "600 K": 1.4}, "notes_on_the_results": {"cautions": ["In this cell, halving or doubling the Gaussian changes the value at 100 K by 11%."]}}, "dielectric_response": {"method": "Perturbation theory in r²SCAN+rVV10 by our DFT code, on a shifted 2×2×2 mesh, with the ions' part from the harmonic modes at Γ. One soft mode can dominate that part in a cell.", "known_error": "These weren't themselves checked against measurements. In 356 oxide cells both constants were a median 2% above those of a method in VASP, whose static constant erred by about 25% against measured oxides. That one was 1.6 to 1.8 times too high for five of nine films with much La or Zr, and only 0.4 to 0.6 of the four highest measured constants, those of Nb₂O₅, SrTa₂O₆, LaLuO₃ and a bismuth borate.", "electronic_dielectric_constant": 3.07, "static_dielectric_constant": 6.45, "mean_born_charges_e": {"N": -2.2, "O": -1.84, "Si": 3.28, "Y": 3.57}}, "run_times": ["r²SCAN+rVV10 relaxation, perturbation theory with a field and Allen–Feldman sums in our DFT code (99 atoms): 356 s on 16 vCPUs (AMD EPYC)."]}